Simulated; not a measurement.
{"material": "amorphous Si₆₂B₃₈ oxynitride with 30% N", "nominal_atomic_percent": {"B": 14.76, "N": 18.34, "O": 42.8, "Si": 24.09}, "how_its_cells_were_made": "The learned potential PET-MAD-S 1.6 cooled 6 melts of about 102 atoms (starting temperature 4200 to 4400 K) at 110 to 120 K/ps, with its pressure corrected to DFT's, to 45% of their starting temperature, and then to 300 K in a few ps. VASP, in r²SCAN+rVV10 without spin, then relaxed each glass's atoms and volume at 0 K. Springs kept the hot anions from pairing. So fast a quench leaves more disorder than a real glass has, and the composition may really crystallise or unmix.", "caution": "Some of these results are doubtful; see the notes after them.", "cell": "Number 2 of 6. One cell's values scatter about the glass's.", "atoms_in_the_cell": {"B": 15, "N": 19, "O": 44, "Si": 25}, "structure": {"method": "A learned potential's quench, last relaxed in r²SCAN+rVV10 by our DFT code.", "cubic_cell_side_angstrom": 11.227, "positions_angstrom": {"B": [[6.45, 10.98, 1.09], [4.38, 5.0, 2.31], [3.77, 8.93, 5.27], [1.67, 1.38, 10.05], [9.03, 3.9, 0.29], [8.93, 3.42, 5.73], [8.52, 0.94, 6.33], [1.64, 2.53, 6.88], [4.55, 8.82, 7.71], [1.12, 3.66, 9.3], [4.81, 3.24, 0.5], [2.85, 7.28, 6.94], [7.77, 8.8, 0.98], [1.86, 5.88, 9.99], [4.15, 8.23, 10.29]], "N": [[10.98, 5.24, 6.37], [7.15, 1.18, 1.17], [7.49, 0.23, 7.04], [3.11, 1.13, 9.87], [4.88, 6.07, 2.92], [7.32, 0.69, 9.7], [7.37, 9.95, 0.37], [8.1, 9.27, 8.76], [1.0, 2.44, 2.19], [5.05, 10.94, 0.4], [2.18, 6.23, 7.23], [1.22, 2.74, 10.4], [8.29, 7.71, 1.43], [0.79, 5.1, 9.4], [4.78, 4.57, 0.85], [3.43, 3.91, 2.96], [3.64, 8.38, 6.66], [5.46, 2.5, 10.59], [1.27, 3.46, 7.89]], "O": [[0.53, 9.3, 11.09], [9.22, 7.03, 4.93], [5.03, 0.76, 8.06], [9.96, 3.31, 4.82], [5.6, 4.97, 9.52], [7.85, 8.91, 6.05], [3.47, 1.16, 3.68], [6.9, 7.78, 3.85], [8.45, 6.87, 10.07], [4.89, 7.15, 10.73], [1.69, 7.2, 10.22], [3.09, 5.3, 10.2], [10.63, 6.92, 0.29], [10.2, 3.25, 0.52], [5.7, 9.45, 7.37], [0.81, 0.38, 9.76], [8.77, 5.12, 0.78], [9.52, 0.25, 5.67], [8.96, 6.83, 7.51], [8.93, 9.6, 3.85], [3.45, 8.95, 11.2], [4.08, 3.15, 8.31], [1.32, 4.63, 1.24], [3.12, 10.12, 5.0], [9.66, 10.76, 10.43], [10.08, 0.69, 3.06], [0.88, 4.67, 3.88], [3.16, 10.17, 2.27], [5.72, 2.31, 3.23], [1.2, 2.82, 5.61], [2.49, 1.45, 7.14], [10.58, 8.07, 9.13], [8.44, 4.67, 6.05], [6.18, 10.82, 2.54], [4.1, 2.16, 1.17], [7.8, 0.92, 4.0], [4.19, 8.6, 8.99], [8.44, 2.32, 6.37], [6.67, 2.78, 8.22], [0.29, 0.32, 1.0], [4.46, 8.29, 4.35], [1.2, 11.22, 3.55], [8.06, 3.24, 10.78], [5.23, 8.55, 1.88]], "Si": [[7.3, 9.73, 7.28], [3.64, 1.57, 8.27], [6.63, 1.13, 8.18], [8.22, 8.3, 4.59], [8.11, 10.42, 10.1], [11.19, 10.77, 10.87], [9.01, 7.75, 8.84], [0.35, 0.89, 2.51], [1.73, 3.95, 2.7], [4.14, 2.4, 2.94], [6.74, 1.1, 2.81], [2.77, 10.92, 3.64], [4.6, 5.59, 10.68], [9.01, 6.67, 0.38], [0.23, 7.84, 10.49], [0.95, 5.18, 7.64], [5.48, 3.47, 9.04], [4.24, 9.62, 1.21], [9.13, 11.19, 4.11], [0.58, 3.25, 0.69], [0.15, 4.03, 5.17], [7.2, 1.91, 10.92], [5.4, 7.58, 3.21], [9.41, 6.0, 6.2], [4.35, 1.07, 11.01]]}}, "density": {"method": "The volume that VASP's r²SCAN+rVV10 gave after the learned potential's quench.", "known_error": "It was 4% from the measured density (root mean square) in 45 oxide glasses and dense films.", "caution": "Some of these results are doubtful; see the notes after them.", "g_per_cm3": 2.15, "notes_on_the_results": {"caution": ["In this cell, 7.5% of the volume lies over 2.2 Å from any atom, where another cell of this glass has 1%. Such holes can put the density, the conductivity and the dielectric constants far under a dense film's."]}}, "thermal_conductivity": {"method": "Calculated by the harmonic theory of Allen and Feldman, in r²SCAN+rVV10 without spin, by our plane-wave PAW DFT code. That relaxed the cell's atoms again at its volume, to 0.003 eV/Å, and found its force constants by perturbation theory, at 500 eV and Γ. They were interpolated to 4×4×4 wavevectors, with the long-ranged forces of the Born charges. A mode's diffusivity sums its couplings to the others by the heat flux, and we gave that sum's delta function a Gaussian's standard deviation of 1.8 meV, which is four spacings of the lower half of the modes. The modes have Bose–Einstein statistics, and the structure is frozen at every temperature. Anharmonicity, the long free paths of sound waves, any electrons' heat and a film's interfaces are left out.", "known_error": "It usually reads low, and it failed its check on films. For about 55 bulk oxide glasses at room temperature, it gave a median 0.8 of the measured value, and 0.65 to 1.1 for eight in ten. About a quarter of those were measured as diffusivities, which we multiplied by our own heat capacities. For 19 oxide and nitride films the median was 0.8 too, but that range was 0.5 to 1.6, and it predicted the changes between one laboratory's films no better than assuming none. In–Zn and In–Ga–Zn oxides read 0.45 to 0.75, and no oxide of Hf or Zr could be checked. Other temperatures are nearly unchecked, and the cold values can be much lower still, as Si₃N₄'s was at 100 K.", "at_300_k_w_per_m_k": 0.788, "along_x_y_and_z_at_300_k_w_per_m_k": [0.763, 0.921, 0.679], "by_temperature_w_per_m_k": {"100 K": 0.363, "150 K": 0.521, "200 K": 0.636, "250 K": 0.722, "300 K": 0.788, "400 K": 0.881, "500 K": 0.941, "600 K": 0.981}}, "dielectric_response": {"method": "Perturbation theory in r²SCAN+rVV10 by our DFT code, on a shifted 2×2×2 mesh, with the ions' part from the harmonic modes at Γ. One soft mode can dominate that part in a cell.", "known_error": "These weren't themselves checked against measurements. In 356 oxide cells both constants were a median 2% above those of a method in VASP, whose static constant erred by about 25% against measured oxides. That one was 1.6 to 1.8 times too high for five of nine films with much La or Zr, and only 0.4 to 0.6 of the four highest measured constants, those of Nb₂O₅, SrTa₂O₆, LaLuO₃ and a bismuth borate.", "electronic_dielectric_constant": 2.47, "static_dielectric_constant": 4.23, "mean_born_charges_e": {"B": 2.09, "N": -1.96, "O": -1.68, "Si": 3.19}}, "notes_on_the_results": {"caution": ["In this cell, as last relaxed in r²SCAN+rVV10 by our DFT code, boron has only two neighbours within 2 Å at 2 of 15 sites. The learned potential's fast quench often leaves such atoms, which a real glass needn't have. In r²SCAN+rVV10, cells with them typically have a harmonic mode at 1,800 to 2,100 cm⁻¹, which cells without them lack."]}, "run_times": ["r²SCAN+rVV10 relaxation, perturbation theory with a field and Allen–Feldman sums in our DFT code (103 atoms): 405 s on 16 vCPUs (AMD EPYC)."]}